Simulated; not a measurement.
{"formula": "Nb2Se9", "space_group": "P-1", "property": "point defect", "of": {"defect": "S on Se's site", "site": ["Se", "2i", 0.0759, 0.8405, 0.1747]}, "method": {"name": "r²SCAN+rVV10 supercell at one k-point, searched from several starting structures in PBEsol, corrected for its size, and set against HSE06's band edges", "program": "VASP 6.6.1, with our DFT code for the band edges and the permittivity, and pydefect 0.10.1 for the correction", "known_error": "This sort of defect wasn't checked systematically, but donors' levels deeper than 0.1 eV were 0.4 eV from measured ones on average, and anion vacancies' 0.6 eV; formation energies were 0.5 eV off for Schottky and Frenkel pairs, nearly all in halides, and a like calculation of neutral oxygen vacancies was 0.8 eV off."}, "notes": ["An electron that might trap itself beside it wasn't sought. Only the nearest neighbours are listed, so longer bonds may be left out."], "caution": "Some of these results are doubtful; see the notes after them.", "values": {"host_band_gap_eV": 1.48, "stable_charges": [0], "further_charges_may_be_stable": true, "transition_levels": [], "formation_energy_with_fermi_level_at_valence_band_top_eV": {"0": 0.12}, "formation_energy_with_fermi_level_in_mid_gap_eV": 0.12, "growth_for_these_energies": {"favours_the_defect": "most", "chemical_potentials_from_elements_at_0_K_eV": {"S": -0.22, "Se": 0.0}, "in_equilibrium_with": ["elemental Se", "solid NbS₂ from the Materials Project"]}}, "structure": {"cell": {"a": 8.213, "b": 8.351, "c": 8.464, "alpha": 98.83, "beta": 94.66, "gamma": 91.96}, "sites": [["Nb", "2i", 0.0838, 0.1375, 0.1023], ["Nb", "2i", 0.4109, 0.4022, 0.3626], ["Se", "2i", 0.0515, 0.5936, 0.7793], ["Se", "2i", 0.0759, 0.8405, 0.1747], ["Se", "2i", 0.1089, 0.2878, 0.4146], ["Se", "2i", 0.1666, 0.0258, 0.8104], ["Se", "2i", 0.2303, 0.4265, 0.0884], ["Se", "2i", 0.311, 0.6824, 0.5046], ["Se", "2i", 0.4046, 0.0954, 0.1913], ["Se", "2i", 0.4646, 0.3039, 0.6445], ["Se", "2i", 0.4734, 0.6889, 0.917]], "relaxed_in": "r²SCAN+rVV10", "starting_structure": "a calculated one from the Materials Project"}, "ground_state": {"method": "r²SCAN+rVV10", "program": "our DFT code", "energy_above_hull_meV_per_atom": 0, "magnetic_order": "none"}, "notes_on_the_results": {"notes": ["Charges from +2 to −2 were calculated, in a supercell of 66 atoms whose images lie 11.9 Å apart. There, at one mean-value k-point, away from Γ, VASP relaxed 16 defect structures with PBEsol, and then, with r²SCAN+rVV10, the best at each charge that the defect held. A relaxation stops, often at its first step in the second functional, once it is predicted to gain under 4 meV more in the first or 8 meV in the second, and that gain is counted. One that runs out of steps may have up to 50 meV left. The size correction (after Kumagai and Oba) uses a static permittivity of 7 to 22 by axis. Of three sites it is on the one that is lowest at a charge of 0, by 0.01 and 0.17 eV in PBEsol. Its other charges were started only there, and on another site its levels may differ. Of the nine sites that Se has, only three were calculated.", "Aligned by the mean electrostatic potential, HSE06's valence-band top lies 0.30 eV below r²SCAN+rVV10's, and its conduction-band bottom 0.30 eV above r²SCAN+rVV10's, whose gap is 0.89 eV with the supercell's settings. Unless it is said below, a deep level stays put while those edges move, so its depth changes by that edge's shift.", "At a charge of 0, it has 1 Se at 2.18 Å and 2 Nb at 2.52 Å, where Se had 1 Se at 2.32 Å and 2 Nb at 2.64 Å. At a charge of −2, it has 1 Se at 2.18 Å and 2 Nb at 2.49 to 2.56 Å, where Se had 1 Se at 2.32 Å and 2 Nb at 2.64 Å, and one Se atom has moved 0.8 Å off its site.", "The following capture's numbers are only for information, and aren't settled, since the energy of one of its two charges isn't. At a charge of −1 the defect can capture an electron from the conduction-band bottom, which frees 0.91 eV. The atoms then move, by 2.2 amu^½ Å in mass-weighted distance, and give 0.18 eV to phonons, so the emission peaks at 0.72 eV. Of that relaxation, 0.04 eV is the correction for the cell's size, mostly for the ions' polarisation beyond it. The motion and its forces are only those within the cell. By the forces that set off that motion, the phonons' mean energy is 25 meV. That makes the band 0.16 eV wide at half its height in the cold, and 0.24 eV at 300 K. The classical barrier to capture and the Huang–Rhys factor are too sensitive to the small forces that were left on the initial structure to be given. Any error in HSE06's gap passes into these energies. This capture is at the level (−1/−2), 0.57 eV above the valence-band top and 0.91 eV below the conduction-band bottom. That isn't among the levels above, since the state at a charge of −1 misses being stable by 0.46 eV where it comes nearest. In that state, with one unpaired electron and 60% of the atoms' spin on two Nb, it has 1 Se at 2.19 Å and 2 Nb at 2.49 to 2.57 Å, where Se had 1 Se at 2.32 Å and 2 Nb at 2.64 Å, and one Se atom has moved 0.8 Å off its site. Stiff modes rule the phonons' mean energy, so a Huang–Rhys factor made from it would be a lower bound. In our tests in GaN, this method's emission peaks were 0.15 to 0.9 eV too low.", "The last two electrons at a charge of −2 were also put into the perfect crystal, with their distortion, and relaxed as the defect was. Their level there is 1.11 eV above the valence-band top. The defect's own level can't be set directly against that, since its size correction puts the whole charge at the guest. With the guest and the pair corrected as two point charges instead, the defect binds each electron about as deeply as the perfect crystal does. The crystal may also hold a deeper pair of another kind, which wasn't sought.", "At a charge of −2 the last two electrons are bound hardly more deeply, if at all, than a pair that the perfect crystal holds by itself. So they may well be the host's, and that charge isn't counted. Whether a charge more negative than 0 is stable isn't known, since that turns on an energy that this method can't give.", "These numbers aren't settled, and are only for information. With the Fermi level at the valence-band top, the formation energy came out at 1.61 eV at a charge of −1 and 2.19 eV at −2. Counted from the valence-band top, the runs put the level (0/−2) at 1.04 eV.", "The remaining notes are on the crystal's structure and ground state.", "At its size, the gap in r²SCAN+rVV10 is typically 20 to 40% too narrow, by our tests, and can be under half the real one."]}, "run_times": {"this_property": ["Our DFT code, r²SCAN single point, 2 runs (22 atoms): 9 s (3×3×3 k-mesh) and 18 s (80 k-points) on 16 vCPUs (AMD EPYC).", "Our DFT code, r²SCAN single point with band energies, 4 runs (22 atoms): from 10 s (36 k-points, bands at 4 k-points) to 52 s (48 k-points, bands at 151 k-points) on 16 vCPUs (AMD EPYC), summing to 1.9 min.", "Our DFT code, HSE06 single point with band energies (22 atoms, 24 k-points, bands at 3 k-points): 6.0 min on 32 vCPUs (AMD EPYC).", "Our DFT code, r²SCAN DFPT Γ-point phonons, permittivity and Born charges with their ground state (22 atoms, 48 k-points, further k-points of its own for the field's response): 6.9 min on 16 vCPUs (AMD EPYC).", "pydefect, finite-size charge corrections, 19 runs: 2 to 3 s each on 4 vCPUs (AMD EPYC), summing to 39 s.", "Its runs, timed or not, include those on the perfect crystal, and any on an element, but not those behind its hull of competing phases."]}}